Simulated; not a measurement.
{"formula": "BiCuF6", "space_group": "Fm-3m", "property": "band gap and magnetic moments under pressure", "method": {"name": "r²SCAN, from cells of slightly less and more volume with the shape and atoms relaxed, at 0 K", "program": "dft", "known_error": "In our tests of r²SCAN on nine mostly stiff crystals without moments, the gap's dE/d ln V was on average 1.0 eV from the measured one and its dE/dP 7 meV per GPa, though a soft crystal's error per GPa can be many times that, and those tests say nothing of a magnet's slopes."}, "notes": ["The slopes leave out spin–orbit coupling, which can change them.", "The remaining notes are on the crystal's structure and ground state.", "r²SCAN can choose the wrong magnetic order, or give one to a crystal that really has none."], "caution": "Some of these results are doubtful; see the notes after them.", "structure": {"cell": {"a": 8.218}, "sites": [["Bi", "4a", 0, 0, 0], ["Cu", "4b", 0.5, 0.5, 0.5], ["F", "24e", 0.2689, 0, 0]], "relaxed_in": "r²SCAN", "starting_structure": "a calculated one from the Open Quantum Materials Database"}, "values": {"gap_slope_with_pressure_meV_per_GPa": -25.3, "gap_slope_with_log_volume_eV": 2.22, "least_direct_gap_slope_with_log_volume_eV": 2.22, "log_moment_slope_with_log_volume": 0.49, "hydrostatic_bulk_modulus_GPa": 87.7}, "ground_state": {"method": "r²SCAN", "program": "dft", "energy_above_hull_meV_per_atom": 44, "band_gap_eV": 0.6, "band_gap_with_spin_orbit_eV": 0.52, "magnetic_order": "antiferromagnetic"}, "notes_on_the_results": {"notes": ["With 2% less and more volume (steps of 0.02 in ln V), and the shape and atoms relaxed, in the same magnetic order, the pressure changes by +1.83 and −1.67 GPa, which is a bulk modulus of 87.7 GPa.", "The r²SCAN gap changes by −46 meV when squeezed and by +43 meV when stretched, so dE/d ln V is 2.22 eV and dE/dP is −25.3 meV per GPa.", "The least direct gap changes by −46 meV when squeezed and by +43 meV when stretched, so its dE/d ln V is 2.22 eV and its dE/dP is −25.3 meV per GPa.", "The integral of the spin density's size, which is 0.22 μB per atom, changes by −1.01% when squeezed and by +0.95% when stretched, so d ln m/d ln V is 0.49.", "Its elastic constants didn't settle whether the structure is mechanically stable, and these results are for it with its symmetry kept.", "The remaining notes are on the crystal's structure and ground state.", "In its magnetic order, a distortion strains the crystal by up to 0.3%, which is averaged out in the structure that is given.", "Without a U, the gap in r²SCAN of a compound with moments on an open d shell can be several times too narrow."]}, "run_times": {"this_property": ["r²SCAN relaxation in a fixed cell, 5 runs (16 atoms, 196 k-points, spin-polarised): from 10 s (1 step) to 17 s (3 steps) on 16 vCPUs (AMD EPYC), summing to 66 s.", "r²SCAN single point with band energies, 3 runs (16 atoms, 196 k-points, bands at 21 k-points, spin-polarised): 9 to 12 s each on 16 vCPUs (AMD EPYC), summing to 31 s.", "Together these used 26 vCPU-minutes."]}}